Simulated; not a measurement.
{"formula": "Sr3YbRhO6", "space_group": "R-3c", "property": "orbital make-up of the electronic states", "method": {"name": "r²SCAN, with Löwdin's projections of the states", "program": "our DFT code", "known_error": "In our tests on 61 crystals, our DFT code and VASP agreed within 0.05 eV on a centre and 1 point on a share nine times in ten, but another choice of orbitals often changes a share by 10 to 60% of itself, and typically moves a centre by 0.1 eV, or by 0.3 for an early metal's d and 0.7 for a metal's p."}, "notes": ["Our DFT code projects the states on free atoms' orbitals, made orthogonal by Löwdin's method, and our own script averages over energy, so counts and shares are approximate.", "A shell's centre is the mean energy of the middle 80% of its filled states, over all its element's atoms, and its marks are the means around their 10% and 90% points. Its count includes its share of the bonds, so a formally empty shell has one too.", "What a shell has below the lowest energy that is counted, as in the 2s bands of N, O and F, is left out, so its count can be short.", "Energies are from the valence-band top, and states are counted down to −12 eV. A shell may have gaps between its marks, so its centre is a mean and needn't be a level. Weight in a distant band can pull a mark far out, and the centre too.", "The shares of the highest filled and the lowest empty state are means over any states that are degenerate with them. Those within 0.3 eV can differ, since a flatter band nearby can outweigh that state.", "The rest of the states lies in shells that aren't named, such as most elements' outer s, or in no orbital, as between the atoms. Most metals' empty p shells aren't projected on, so their neighbours' counts and shares take in part of that weight.", "The empty d shell of Sr is projected on for the shares, and not for the counts.", "The d shells of Sr and Yb are wide enough to take in part of the neighbours' states, so their weight in the filled states can be too high.", "These states are calculated without spin–orbit coupling, which would split Yb 4f.", "The remaining notes are on the crystal's structure and ground state.", "r²SCAN binds trivalent Yb too weakly, by about 0.6 eV for each Yb atom beyond its usual error, and divalent YbCl₂ by 0.4, in our tests against measurement. It also puts Yb's filled 4f levels too high, which narrows the gap of a compound of divalent Yb or closes it.", "Beside the open 4f shell of trivalent Ce, Eu or Yb, the gap in r²SCAN usually opens at the 4f levels, and was 4 to 8 times too narrow in our tests on five oxides.", "r²SCAN can choose the wrong magnetic order, or give one to a crystal that really has none."], "values": {"filled_shells": {"Yb 5d": {"electrons_per_atom": 1.2, "centre_eV": -3.43, "lower_mark_eV": -4.9, "upper_mark_eV": -1.3}, "Yb 4f": {"electrons_per_atom": 13.1, "centre_eV": -1.38, "lower_mark_eV": -2.7, "upper_mark_eV": -0.4}, "Rh 4d": {"electrons_per_atom": 7.3, "centre_eV": -2.48, "lower_mark_eV": -4.9, "upper_mark_eV": -0.1}, "O 2p": {"electrons_per_atom": 5.1, "centre_eV": -2.92, "lower_mark_eV": -4.7, "upper_mark_eV": -1.1}}, "shares_within_0.3_eV_of_the_valence_band_top_percent": {"Rh 4d": 53, "O 2p": 34, "Yb 4f": 8, "Sr 4d": 2, "Yb 5d": 1, "the rest": 2}, "shares_within_0.3_eV_of_the_conduction_band_bottom_percent": {"Yb 4f": 82, "O 2p": 9, "Rh 4d": 8, "Sr 4d": 1, "the rest": 1}, "shares_of_the_highest_filled_state_percent": {"Rh 4d": 55, "O 2p": 38, "Yb 4f": 2, "Sr 4d": 1, "the rest": 2}, "shares_of_the_lowest_empty_state_percent": {"Yb 4f": 85, "O 2p": 7, "Rh 4d": 6, "Sr 4d": 1, "the rest": 1}}, "structure": {"cell": {"a": 9.757, "c": 11.245}, "sites": [["Sr", "18e", 0.3692, 0, 0.25], ["Yb", "6a", 0, 0, 0.25], ["Rh", "6b", 0, 0, 0], ["O", "36f", 0.0228, 0.1781, 0.387]], "relaxed_in": "r²SCAN", "starting_structure": "a calculated one from the Materials Project"}, "ground_state": {"method": "r²SCAN", "program": "our DFT code", "energy_above_hull_meV_per_atom": 0, "magnetic_order": "antiferromagnetic"}, "run_times": {"this_property": ["Our DFT code, r²SCAN single point with density of states, 2 runs (22 atoms, 128 k-points, 14×14×14 k-mesh for the density of states, spin-polarised): 7.7 to 9.9 min each on 16 vCPUs (Intel Xeon).", "Of these, the runs added for the analysis of the shells (methods run: r²SCAN) used 2.0 vCPU-hours.", "Of these, the runs added for the analysis of the band edges (methods run: r²SCAN) used 2.6 vCPU-hours.", "A calculation may also rest on runs that weren't added for it."]}}